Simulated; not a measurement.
{"material": "amorphous N₅₂Si₄₈ at 2.539 g/cm³", "nominal_atomic_percent": {"N": 52.0, "Si": 48.0}, "how_its_cells_were_made": "Learned potentials (NEPs) cooled 6 melts of about 100 atoms (starting temperature 4000 to 4500 K) at 7.4 to 30 K/ps, at the stated density. Of several coolings of each, the amorphous one of lowest energy was annealed by the learned potential PET-MAD. The amorphous ones were 4 from NEP89 and 2 from the NEP fitted to PBEsol. VASP, in r²SCAN+rVV10 without spin, then relaxed each glass's atoms at 0 K. Springs hindered gas molecules from forming while it was hot. The density is an input. So fast a quench leaves far more dangling bonds than a real film has, and the composition may really crystallise or unmix.", "cell": "Number 6 of 6. One cell's values scatter about the glass's.", "atoms_in_the_cell": {"N": 52, "Si": 48}, "structure": {"method": "A learned potential's quench, last relaxed in r²SCAN+rVV10 by our DFT code.", "cubic_cell_side_angstrom": 11.074, "positions_angstrom": {"N": [[4.58, 0.28, 8.32], [10.45, 9.77, 7.63], [5.28, 3.29, 5.78], [7.06, 4.24, 3.92], [4.78, 0.36, 5.46], [2.35, 0.35, 0.75], [10.31, 9.02, 5.03], [8.85, 3.26, 10.68], [0.94, 9.85, 2.85], [2.84, 1.95, 6.84], [9.23, 0.72, 9.44], [7.68, 5.23, 6.31], [9.65, 5.13, 8.61], [9.64, 9.22, 10.71], [3.4, 4.72, 10.34], [1.32, 5.63, 8.45], [10.54, 0.48, 1.0], [9.64, 8.33, 2.35], [10.56, 6.01, 6.19], [0.12, 3.24, 7.3], [8.07, 5.0, 1.5], [0.67, 6.98, 3.91], [4.75, 3.04, 8.43], [8.74, 2.48, 2.48], [2.05, 2.98, 9.33], [9.3, 10.98, 3.45], [5.42, 8.79, 4.74], [6.65, 1.62, 9.65], [0.81, 0.67, 8.37], [9.71, 0.85, 6.55], [3.07, 7.32, 6.53], [8.37, 2.93, 7.85], [3.72, 10.18, 2.97], [3.51, 7.13, 9.29], [2.4, 10.09, 6.88], [0.37, 5.0, 10.9], [4.7, 6.68, 0.71], [3.41, 4.94, 6.96], [6.99, 8.85, 0.92], [3.4, 7.49, 3.12], [7.86, 9.98, 5.61], [8.08, 0.23, 0.91], [5.13, 11.02, 0.36], [9.12, 6.02, 3.79], [7.34, 1.56, 4.8], [5.08, 5.97, 4.99], [9.39, 3.47, 5.18], [1.41, 9.02, 9.39], [3.2, 8.81, 0.6], [6.43, 10.74, 3.08], [6.33, 2.79, 1.1], [6.42, 6.84, 2.81]], "Si": [[5.76, 1.65, 8.2], [3.44, 5.91, 5.54], [3.02, 8.67, 9.93], [9.58, 10.14, 6.15], [7.9, 3.32, 1.14], [0.32, 8.78, 10.85], [5.57, 1.95, 11.02], [6.74, 6.18, 9.34], [1.43, 2.22, 7.92], [9.66, 2.57, 6.63], [7.74, 11.04, 4.21], [11.03, 5.04, 7.58], [0.15, 7.56, 5.49], [7.61, 5.58, 3.01], [6.27, 7.27, 1.13], [2.41, 9.16, 3.57], [6.66, 10.48, 1.35], [1.71, 4.6, 9.83], [6.23, 4.7, 5.35], [8.16, 2.9, 4.06], [9.21, 5.23, 5.34], [9.77, 4.74, 10.28], [10.22, 0.36, 8.12], [5.14, 7.3, 3.89], [10.39, 6.78, 2.81], [9.38, 10.92, 10.9], [3.56, 0.34, 6.79], [4.43, 10.52, 9.76], [5.03, 10.34, 4.05], [10.34, 9.55, 3.38], [3.97, 3.35, 6.95], [8.72, 8.34, 0.84], [2.19, 8.64, 5.91], [6.69, 8.74, 6.06], [1.09, 10.07, 8.05], [3.17, 7.24, 1.36], [3.56, 10.44, 1.25], [2.1, 5.88, 3.57], [8.16, 6.15, 0.18], [8.28, 2.18, 9.43], [0.93, 10.62, 1.17], [2.8, 6.31, 7.9], [0.69, 6.49, 0.79], [3.75, 3.07, 9.85], [8.03, 4.71, 7.97], [5.96, 1.67, 5.83], [9.26, 0.92, 2.05], [4.54, 6.01, 10.2]]}}, "density": {"method": "It's an input.", "g_per_cm3": 2.54}, "pressure": {"method": "The static pressure at that density, in r²SCAN+rVV10 by our DFT code.", "known_error": "It was within 1.5 GPa of VASP's in 19 films. It depends on the quench, and isn't a prediction of a deposited film's stress.", "gpa": -4.4}, "thermal_conductivity": {"method": "Calculated by the harmonic theory of Allen and Feldman, in r²SCAN+rVV10 without spin, by our plane-wave PAW DFT code. That relaxed the cell's atoms again at its volume, to 0.003 eV/Å, and found its force constants by perturbation theory, at 500 eV and the k-point (¼, ¼, ¼). They were interpolated to 4×4×4 wavevectors, with the long-ranged forces of the Born charges. A mode's diffusivity sums its couplings to the others by the heat flux, and we gave that sum's delta function a Gaussian's standard deviation of 1.7 meV, which is four spacings of the lower half of the modes. The modes have Bose–Einstein statistics, and the structure is frozen at every temperature. Anharmonicity, the long free paths of sound waves, any electrons' heat and a film's interfaces are left out.", "known_error": "It failed its check, and can read far too low. For 17 films of silicon nitride, silicon and carbon at room temperature, it gave a median 0.7 of the measured value, and 0.4 to 1.0 for eight in ten. It told them apart no better than one constant does. Hydrogenated silicon came out at a third of the measured value, and a bulk diamond-like carbon at under a tenth. Three carbon films read 0.8 to 1.5 at room temperature, and 0.4 to 0.9 at 100 K.", "cautions": ["Some of these results are doubtful; see the notes after them."], "at_300_k_w_per_m_k": 1.09, "along_x_y_and_z_at_300_k_w_per_m_k": [1.19, 1.0, 1.09], "by_temperature_w_per_m_k": {"100 K": 0.442, "150 K": 0.686, "200 K": 0.866, "250 K": 0.997, "300 K": 1.09, "400 K": 1.22, "500 K": 1.3, "600 K": 1.34}, "notes_on_the_results": {"cautions": ["In this cell, halving or doubling the Gaussian changes the value at 100 K by 18%."]}}, "dielectric_response": {"method": "Perturbation theory in r²SCAN+rVV10 by our DFT code, on a shifted 2×2×2 mesh, with the ions' part from the harmonic modes at Γ. One soft mode can dominate that part in a cell.", "known_error": "These weren't checked against measurements, and defect levels in a quenched cell's gap can inflate them. In 16 cells the electronic constant was a median 7% above that of a method in VASP, and the static one 11%.", "electronic_dielectric_constant": 4.81, "static_dielectric_constant": 8.34, "mean_born_charges_e": {"N": -2.58, "Si": 2.8}}, "notes_on_the_results": {"remarks": ["The cells that count have small voids, as 2% of their volume lies over 2.5 Å from any atom."]}, "run_times": ["r²SCAN+rVV10 relaxation, perturbation theory with a field and Allen–Feldman sums in our DFT code (100 atoms): 700 s on 16 vCPUs (AMD EPYC)."]}